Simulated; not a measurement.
{"formula": "La3ThN4", "space_group": "Cmmm", "property": "relaxed structure and formation energy", "method": {"name": "r²SCAN", "program": "our DFT code", "known_error": "On compounds other than oxides and halides in our tests, it missed measured formation enthalpies by 0.06 eV per atom and volumes by 1.6% on average. Its competing phases and elements may have used any of our builds. Put on one zero, their energies agreed within 0.13 meV per atom in nine of ten, but about one magnetic run in fifty ended in another state."}, "notes": ["A learned potential took the relaxation's first steps, and DFT finished it. No distortion of lower symmetry was looked for, except any that an order of spins or orbitals brings, so the crystal may be unstable against one.", "The values with spin–orbit coupling rest on a further run, with no atom moved. All the others leave it out. In our tests on ThN and ThTe, the coupling raised the formation energy by 0.01 eV per atom in our DFT code, but by 0.06 and 0.03 in VASP.", "The hull is built from a list of measured and predicted phases of these elements, in the same method. Most of those were relaxed by a learned potential and then loosely by DFT, which in a few left the potential's cell as it was.", "In our tests the cohesive energies of Th to Cm missed by up to 1 eV per atom.", "The states at the Fermi level are averaged over about 0.1 eV.", "A label such as La1 counts that element's sites, in the structure's order.", "The formation energy is relative to double hcp La, fcc Th and N₂ molecules.", "Thorium has no stable isotope, so this crystal is radioactive."], "structure": {"cell": {"a": 7.452, "b": 10.519, "c": 3.722}, "sites": [["La", "2a", 0, 0, 0], ["La", "4f", 0.25, 0.25, 0.5], ["Th", "2b", 0.5, 0, 0], ["N", "4h", 0.2653, 0, 0.5], ["N", "4i", 0, 0.2596, 0]], "relaxed_in": "r²SCAN", "before_relaxation": {"source": "a calculated one from the Alexandria database", "space_group": "Cmmm", "cell": {"a": 7.456, "b": 10.529, "c": 3.726}, "sites": [["La", "2a", 0, 0, 0], ["La", "4f", 0.25, 0.25, 0.5], ["Th", "2b", 0.5, 0, 0], ["N", "4h", 0.2647, 0, 0.5], ["N", "4i", 0, 0.2595, 0]]}}, "values": {"formation_energy_eV_per_atom": -1.628, "energy_above_hull_meV_per_atom": 7, "cohesive_energy_eV_per_atom": 6.24, "band_gap_eV": 0.0, "states_at_fermi_level_per_eV_per_atom": 0.2, "unenhanced_sommerfeld_coefficient_mJ_per_K2_per_mol_of_atoms": 0.48, "density_g_per_cm3": 8.02, "volume_Å3_per_atom": 18.23, "magnetic_order": "none", "formation_energy_with_spin_orbit_eV_per_atom": -1.629, "band_gap_with_spin_orbit_eV": 0.0, "states_at_fermi_level_with_spin_orbit_per_eV_per_atom": 0.2, "dimensions_of_bonding": 3, "is_polar": false, "nearest_neighbours_Å": {"Th–N": 2.53, "La–N": 2.63}, "neighbours": {"La1": "6 N (4 at 2.72 and 2 at 2.73 Å), 10 La at 3.72 Å and 2 Th at 3.73 Å [LaN₆ octahedron, angles 87 to 93°]", "La2": "6 N (2 at 2.63 and 4 at 2.64 Å), 8 La (6 at 3.72 and 2 at 3.73 Å) and 4 Th at 3.72 Å [LaN₆ octahedron, angles 86 to 94°]", "Th": "6 N (2 at 2.53 and 4 at 2.55 Å), 10 La (8 at 3.72 and 2 at 3.73 Å) and 2 Th at 3.72 Å [ThN₆ octahedron, angles 86 to 94°]", "N1": "2 Th at 2.55 Å and 4 La (2 at 2.63 and 2 at 2.72 Å)", "N2": "1 Th at 2.53 Å and 5 La (4 at 2.64 and 1 at 2.73 Å)"}, "lowest_mixture_of_other_formulas": [{"formula": "La5ThN6", "space_group": "C2/m", "share_of_atoms": 0.5, "formation_energy_eV_per_atom": -1.608, "structure_is_from": "Alexandria"}, {"formula": "La2ThN3", "space_group": "P-3m1", "share_of_atoms": 0.5, "formation_energy_eV_per_atom": -1.66, "structure_is_by_analogy": true}], "energy_above_that_mixture_meV_per_atom": 6}, "notes_on_the_results": {"notes": ["Through its 6 N, La1 shares edges with 10 La and 2 Th, and corners with 6 Th. Through its 6 N, La2 shares edges with 8 La and 4 Th, and corners with 6 La (La–N–La 175 to 176°). Through its 6 N, Th shares edges with 10 La and 2 Th, and corners with 6 La.", "The crystal lies 7 meV per atom above another structure of this formula, one built by analogy with a form of La₃UN₄, in space group P2/c. That structure has a formation energy of −1.635 eV per atom and 18.2 Å³ per atom, and is listed with 16 atoms in its primitive cell. On its own mesh of k-points, that structure's gap is zero in r²SCAN.", "The relaxed crystal is itself among the listed phases, one from Alexandria.", "No lower state came from starting with parallel spins."]}, "run_times": {"relaxation_and_ground_state": ["The learned potential PET-MAD, first guess at the structure, which DFT may not use (8 atoms): 12 s on 4 vCPUs (Intel Xeon).", "Our DFT code, r²SCAN single point, 5 runs (8 atoms): from 7 s (240 k-points, spin-polarised, light settings) to 22 s (600 k-points) on 4 vCPUs, summing to 64 s.", "Our DFT code, r²SCAN relaxation (8 atoms, 250 k-points, 5 steps): 19 s on 4 vCPUs (Intel Xeon 6975P-C).", "Our DFT code, r²SCAN single point with band energies (8 atoms, 324 k-points, bands at 247 k-points): 16 s on 4 vCPUs (Intel Xeon 6975P-C).", "Our DFT code, r²SCAN single point with density of states (8 atoms, 128 k-points, 1,024-point k-mesh for the density of states): 10 s on 4 vCPUs (AMD EPYC 9R45).", "Our DFT code, r²SCAN+SOC single point with density of states (8 atoms, 128 k-points, 1,024-point k-mesh for the density of states): 34 s on 16 vCPUs (Intel Xeon).", "Together these used 17 vCPU-minutes."]}}